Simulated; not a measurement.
{"property": "energy of a planar fault", "host": "Ru", "host_structure": "fcc", "fault": "coherent twin boundary on (1 1 1)", "condition": "−2% of biaxial strain", "series": ["The coherent twin boundary on (1 1 1) in fcc Ru, by biaxial strain"], "definition": "The energy is the excess over the perfect crystal, for each unit of the fault's area. A negative energy means that the faulted crystal lies below the perfect one. The strain lies in the fault's plane, and the crystal is free along the normal.", "method": "r²SCAN in our DFT code, with plane waves and PAW, in a periodic cell of 16 atoms with no vacuum, and two boundaries in its 35 Å. The stacking defines the structure, so none was searched for. The atoms and the cell relaxed along the normal, keeping the threefold symmetry. The plane waves faded out smoothly about a cutoff of 450 eV, with Gaussian smearing of 0.2 eV, and energies are taken to zero width. It was relaxed on 23×23×2 k-points, and its energy is on 42×42×3. Our DFT code's search for lower electronic states ran on each final structure, and included magnetic ones. PBEsol, RPBE and LDA repeated it as single points on r²SCAN's structures, at 360, 360 and 360 eV. The structures were scaled by 0.996 for PBEsol, 1.012 for RPBE and 0.990 for LDA, which brings the pure host to that functional's own volume. As one of a random few per cent, r²SCAN's single points were repeated in VASP 6.6.1, at 520 eV and from our DFT code's moments, on the coarser mesh and with our DFT code's change to the finer one added. There is no spin–orbit coupling, and no vibration or temperature. Neighbours are listed out to 3.27 Å, or to 1.22 times the nearest one's distance if that is more.", "known_errors": "Against measured intrinsic faults in eight fcc metals, three of them from compilations, the median error was 7% (11 mJ/m²) in r²SCAN, 9% in PBEsol and 21% in RPBE. Other stackings weren't checked, nor any hcp metal but Co. Cells half as long again moved 14 faults' energies by 1.2 mJ/m² (0.5%) on average, and at most by 9 (2.5%). A metal's expansion is an estimate, corrected by the finer mesh's stress and a guessed stiffness, and can differ by 0.05 Å from its relaxed structure's. The effect of strain or of carriers hasn't been checked against measurements.", "fault_energy_mJ_per_m2": {"r2SCAN": -177, "PBEsol": -165, "RPBE": -156, "LDA": -167, "r2SCAN in VASP": -168}, "agreement": "The methods agree on the sign. They span 21, or 13% of their mean size.", "at_the_fault_r2SCAN": {"energy_for_each_cell_of_the_plane_meV": -66.0, "area_of_that_cell_ang2": 5.96, "on_the_coarser_mesh_mJ_per_m2": -164, "expansion_along_the_normal_ang": -0.04, "layers_by_cubic_or_hexagonal_stacking": "cccchccccccchccc", "nearest_inequivalent_atoms": [{"element": "Ru", "height_ang": -4.41, "stacking": "cubic", "neighbours_ang": "6 Ru at 2.623, 3 Ru at 2.662, 3 Ru at 2.705", "bader_charge_e": -0.01}, {"element": "Ru", "height_ang": -2.16, "stacking": "cubic", "neighbours_ang": "6 Ru at 2.623, 3 Ru at 2.642, 3 Ru at 2.705", "bader_charge_e": 0.0}, {"element": "Ru", "height_ang": 0.0, "stacking": "hexagonal", "neighbours_ang": "6 Ru at 2.623, 6 Ru at 2.642", "bader_charge_e": 0.01}]}, "perfect_crystal_r2SCAN": {"space_group": "Fm-3m (225)", "unstrained_cell_to_which_the_indices_refer": {"a_ang": 3.786, "b_ang": 3.786, "c_ang": 3.786, "alpha": 90.0, "beta": 90.0, "gamma": 90.0}, "bulk_modulus_at_fixed_shape_and_sites_GPa": 332, "stress_xx_yy_zz_GPa_tension_positive": [-17.3, -17.3, 0.0], "atoms": [{"element": "Ru", "neighbours_ang": "6 Ru at 2.623, 6 Ru at 2.676", "bader_charge_e": 0.0}]}, "structure_r2SCAN": {"space_group": "P6_3/mmc (194)", "cell_ang": [[2.623, 0.0, 0.0], [1.312, 2.272, 0.0], [0.0, 0.0, 35.225]], "atoms_ang": ["Ru 0.000 0.000 0.033", "Ru 2.623 1.515 2.244", "Ru 1.312 0.757 4.433", "Ru 0.000 0.000 6.675", "Ru 2.623 1.515 8.839", "Ru 0.000 0.000 11.004", "Ru 1.312 0.757 13.246", "Ru 2.623 1.515 15.435", "Ru 0.000 0.000 17.646", "Ru 1.312 0.757 19.857", "Ru 2.623 1.515 22.046", "Ru 0.000 0.000 24.287", "Ru 1.312 0.757 26.452", "Ru 0.000 0.000 28.617", "Ru 2.623 1.515 30.858", "Ru 1.312 0.757 33.047"]}, "run_times": ["r²SCAN relaxation of the perfect crystal, in our DFT code (1 atoms): 14 s on 8 vCPUs (AMD EPYC).", "r²SCAN relaxation of a fault, with single points of it and of the perfect crystal, in our DFT code (16 atoms): 883 s on 16 vCPUs (AMD EPYC 9755).", "PBEsol search for the perfect crystal's volume, in our DFT code (1 atoms): 8 s on 8 vCPUs (AMD EPYC).", "PBEsol single points on r²SCAN's structures, in our DFT code (16 atoms): 318 s on 16 vCPUs (Intel Xeon).", "RPBE search for the perfect crystal's volume, in our DFT code (1 atoms): 7 s on 8 vCPUs (AMD EPYC).", "RPBE single points on r²SCAN's structures, in our DFT code (16 atoms): 326 s on 16 vCPUs (Intel Xeon).", "LDA search for the perfect crystal's volume, in our DFT code (1 atoms): 4 s on 8 vCPUs (AMD EPYC).", "LDA single points on r²SCAN's structures, in our DFT code (16 atoms): 142 s on 16 vCPUs (AMD EPYC)."]}